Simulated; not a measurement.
{"formula": "C18H34B2FeN2", "space_group": "P-1", "property": "spin–orbit splittings at the band edges", "method": {"name": "r²SCAN with spin–orbit coupling", "program": "dft", "known_error": "In our tests on 11 semiconductors with no atom heavier than tellurium, r²SCAN's split-off energies were typically 5% under the measured ones (in Carrier and Wei, arXiv:cond-mat/0403409), while its gaps are usually too narrow, and its spin splittings have had only one test against measurement (Sakano et al., arXiv:1205.3005)."}, "notes": ["The bands, and so the gap, were made self-consistent with spin–orbit coupling, with no atom moved.", "The crystal has an inversion, which with time reversal keeps every level twofold, so no band's spins are split.", "Coordinates of k are in the reciprocal axes of the conventional cell.", "The remaining notes are on the crystal's structure and ground state.", "In a crystal of molecules, the gap in r²SCAN+rVV10 was typically 35 to 45% narrower than by G₀W₀ in our tests."], "values": {"r²SCAN_gap_without_the_coupling_eV": 3.13, "r²SCAN_gap_with_the_coupling_eV": 3.1, "valence_top_at": "zone-boundary point k = (0, 0, 0.5)", "conduction_bottom_at": "zone-boundary point k = (0, 0, 0.5)", "valence_spin_splitting_meV": 0, "valence_spin_splitting_coefficient_α_eV_Å": 0, "conduction_spin_splitting_meV": 0, "conduction_spin_splitting_coefficient_α_eV_Å": 0}, "structure": {"cell": {"a": 5.746, "b": 9.312, "c": 9.466, "alpha": 112.3, "beta": 98.38, "gamma": 93.77}, "sites": [["N", "2i", 0.2078, 0.2759, 0.5347], ["H", "2i", 0.0433, 0.7175, 0.3188], ["H", "2i", 0.0272, 0.301, 1.0068], ["H", "2i", 0.0912, 0.606, 0.4354], ["H", "2i", 0.1533, 0.8135, 0.5229], ["H", "2i", 0.117, 0.3567, 0.3356], ["H", "2i", 0.2009, 0.0358, 0.4792], ["H", "2i", 0.2401, 0.4839, 0.8538], ["H", "2i", 0.2821, 0.5176, 0.6064], ["H", "2i", 0.3154, 0.8616, 0.8054], ["H", "2i", 0.3293, 0.9181, 0.1919], ["H", "2i", 0.2859, 0.1527, 0.6816], ["H", "2i", 0.413, 0.2516, 0.3398], ["H", "2i", 0.4266, 0.162, 1.0045], ["H", "2i", 0.4911, 0.3822, 0.8402], ["H", "2i", 0.487, 0.1458, 0.5521], ["H", "2i", 0.5208, 0.5797, 0.8636], ["H", "2i", 0.4686, 0.5824, 0.4074], ["Fe", "1a", 0, 0, 0], ["B", "2i", 0.2043, 0.2463, 0.3507], ["C", "2i", 0.0364, 0.7146, 0.4324], ["C", "2i", 0.0432, 0.1816, 0.934], ["C", "2i", 0.055, 0.082, 0.2379], ["C", "2i", 0.1447, 0.9349, 0.1711], ["C", "2i", 0.1938, 0.9482, 0.8285], ["C", "2i", 0.2543, 0.1084, 0.9337], ["C", "2i", 0.3019, 0.1442, 0.5655], ["C", "2i", 0.3635, 0.4266, 0.6339], ["C", "2i", 0.404, 0.4686, 0.8074]], "relaxed_in": "r²SCAN+rVV10", "starting_structure": "a measured one from the Crystallography Open Database"}, "ground_state": {"method": "r²SCAN+rVV10", "program": "dft", "energy_above_hull_meV_per_atom": 188, "magnetic_order": "none"}, "notes_on_the_results": {"notes": ["Without the coupling, neither edge is a threefold level that lies clear of the other bands, so no split-off energy is given.", "The remaining notes are on the crystal's structure and ground state.", "Its volume ends 6% smaller than in the measured structure from which it began. The calculation leaves out thermal and zero-point expansion."]}, "run_times": {"this_property": ["r²SCAN single point, 2 runs (57 atoms): 9 s (96 k-points) and 15 s (30 k-points) on 16 vCPUs.", "r²SCAN single point with band energies, 2 runs (57 atoms, 30 k-points): 15 s (bands at 7 k-points) and 20 s (bands at 68 k-points) on 16 vCPUs (Intel Xeon).", "r²SCAN+SOC single point with band energies (57 atoms, 30 k-points, with a search for the band edges over many further k-points): 26 s on 16 vCPUs (Intel Xeon).", "Together these used 23 vCPU-minutes."]}}